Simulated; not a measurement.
{"formula": "Tl2BiCuCl6", "space_group": "I4mm", "property": "effective masses", "method": {"name": "r²SCAN+rVV10 without spin–orbit coupling or phonons, as the bare bands' conductivity masses, averaged over each edge's carriers at 300 K", "program": "The DFT code and BoltzTraP2 26.3.1", "known_error": "Without spin–orbit coupling, masses in compounds of Tl, Pb, Bi, Po or At can be far off, and in our tests on two lead chalcogenides were about four times the measured ones or more."}, "notes": ["A carrier's mass is the harmonic mean over directions.", "The distance to the next band is the least at one k-point, among the states within 0.1 eV of the edge.", "Spin–orbit coupling on its heavy atoms can change the masses markedly.", "Coordinates of k are in the reciprocal axes of the conventional cell.", "The remaining notes are on the crystal's structure and ground state.", "r²SCAN binds monovalent Cu in halides too weakly against divalent Cu and the metal, by 0.3 to 0.5 eV for each Cu atom in our tests against measurement. So it makes the real CuCl, CuBr and CuI unstable, and halides with less Cu too stable.", "r²SCAN+rVV10 puts Cu's and Ag's filled d levels too high, so such a compound's gap is typically 1 to 2 eV too narrow, and can close.", "With spin–orbit coupling a gap in r²SCAN+rVV10 is usually too narrow, so it needn't be nearer the real one than the gap without."], "caution": "Some of these results are doubtful; see the notes after them.", "structure": {"cell": {"a": 7.251, "c": 10.286}, "sites": [["Tl", "4b", 0, 0.5, 0], ["Bi", "2a", 0, 0, 0.2252], ["Cu", "2a", 0, 0, 0.7261], ["Cl", "2a", 0, 0, 0.4854], ["Cl", "2a", 0, 0, 0.962], ["Cl", "8c", 0.2375, 0.2375, 0.719]], "relaxed_in": "r²SCAN+rVV10", "starting_structure": "a calculated one from the Alexandria database"}, "values": {"electron_mass_mₑ": 0.4, "electron_masses_by_direction_mₑ": {"in the ab plane": 0.39, "along c": 0.4}, "electron_density_of_states_mass_mₑ": 1.0, "effective_density_of_conduction_states_at_300_K_per_cm3": 2.6e+19, "conduction_bottom_at": "zone-boundary point k = (0.5, 0, 0.5)", "distance_to_the_next_conduction_band_eV": 1.1, "hole_mass_mₑ": 0.57, "hole_masses_by_direction_mₑ": {"in the ab plane": 0.54, "along c": 0.64}, "hole_density_of_states_mass_mₑ": 1.4, "effective_density_of_valence_states_at_300_K_per_cm3": 4.2e+19, "valence_top_at": "zone-boundary point k = (0.5, 0.5, 0)", "distance_to_the_next_valence_band_eV": 0.29}, "ground_state": {"method": "r²SCAN+rVV10", "program": "dft", "energy_above_hull_meV_per_atom": 54, "magnetic_order": "none"}, "notes_on_the_results": {"notes": ["With spin–orbit coupling the conduction bottom is at Γ, so the electrons' masses may differ from these.", "The remaining notes are on the crystal's structure and ground state.", "The crystal's relaxation moved far from the starting structure."]}, "run_times": {"this_property": ["r²SCAN+rVV10 single point with band energies (10 atoms, 75 k-points, bands at 27 k-points): 22 s on 4 vCPUs (Intel Xeon).", "r²SCAN+rVV10 single point with band energies, 5 runs (10 atoms, 75 k-points): from 11 s (bands at 250 k-points) to 41 s (bands at 251 k-points) on 16 vCPUs, summing to 2.5 min.", "BoltzTraP2, band interpolation and Boltzmann transport (10 atoms, 3 bands, 652 irreducible k-points): 17 s on 4 vCPUs (Intel Xeon).", "Together these used 42 vCPU-minutes."]}}